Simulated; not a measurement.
{"formula": "Ba2YCu5S6", "space_group": "C2/m", "property": "surface energy and band edges", "of": {"face": "(1 0 0)", "termination": "Ba, with S at 1.51 Å beneath it as cut"}, "method": {"name": "r²SCAN on a slab, with HSE06 for the band edges that are marked so", "program": "dft", "known_error": "In our tests on ten faces, ionisation energies were on average 0.4 eV off in HSE06 and 0.8 in r²SCAN, and up to 1.1 and 1.7 too low (MgO), and seven faces' affinities 0.3 and 0.4 eV off on average, and up to 0.9 and 1.2; the surface energy is untested."}, "notes": ["The band edges are the crystal's own, and leave out the face's states in the gap.", "The cut isn't flat, but goes round some atoms.", "The slab is bare and stoichiometric. A learned potential (PET-OMat) chose its cut and starting positions, from which r²SCAN relaxed it, with its middle held. A reconstruction may have been missed.", "The remaining notes are on the crystal's structure and ground state.", "r²SCAN puts Cu's and Ag's filled d levels too high, so such a compound's gap is typically 0.6 to 1.1 eV too narrow, and can close."], "caution": "Some of these results are doubtful; see the notes after them.", "values": {"surface_energy_J_per_m2": 0.76, "ionisation_energy_eV": 2.48, "electron_affinity_eV": 1.38, "ionisation_energy_hse06_eV": 3.04, "electron_affinity_hse06_eV": 1.21, "gap_at_face_eV": 0.96, "filled_surface_states_above_valence_top_eV": 0.14, "tensile_surface_stress_averaged_over_directions_N_per_m": -1.1, "outer_atoms_move_out_from_slab_middle_A": {"Ba": -0.75}}, "structure": {"cell": {"a": 13.781, "b": 4.022, "c": 10.189, "beta": 91.82}, "sites": [["Ba", "4i", 0.2597, 0, 0.7712], ["Y", "2a", 0, 0, 0], ["Cu", "2d", 0, 0.5, 0.5], ["Cu", "4i", 0.114, 0, 0.4717], ["Cu", "4i", 0.4697, 0, 0.2486], ["S", "4i", 0.0633, 0, 0.2559], ["S", "4i", 0.3498, 0, 0.427], ["S", "4i", 0.3708, 0, 0.0586]], "relaxed_in": "r²SCAN", "starting_structure": "a guess, made by putting other elements into another crystal's structure, and relaxing or resizing it with learned potentials", "slab": {"atoms": 42, "thickness_A": 20.7, "surface_cell": {"a": 4.02, "b": 10.19, "gamma": 90.0}}}, "ground_state": {"method": "r²SCAN", "program": "dft", "energy_above_hull_meV_per_atom": 5, "magnetic_order": "none"}, "notes_on_the_results": {"notes": ["The surface stress isn't converged with thickness: a thinner slab gives -1.3 N/m.", "The cut breaks 14.6 Ba–S (3.18 to 3.26 Å) bonds per nm², besides 4.9 Ba–S (3.76 Å) contacts, for the two new faces together."]}, "run_times": {"this_property": ["The learned potential PET-OMat, first guess at the structure, which DFT may not use (14 atoms): 9 s on 4 vCPUs (AMD EPYC).", "The learned potential PET-OMat, screening and relaxations of candidate slabs, 4 runs (at most 128 atoms): from 67 s (1 face) to 9.2 min (16 faces) on 16 vCPUs (AMD EPYC), summing to 13 min.", "r²SCAN relaxation in a fixed cell, 6 runs (cell with vacuum): from 24 s (42 atoms, 4 k-points, 5 steps) to 1.9 min (126 atoms, 4 k-points, 8 steps) on 16 vCPUs (AMD EPYC), summing to 5.6 min.", "r²SCAN single point, 10 runs: from 13 s (28 atoms, 21 k-points, cell with vacuum) to 3.4 min (42 atoms, 112 k-points, cell with vacuum) on 16 vCPUs (AMD EPYC), summing to 9.6 min.", "r²SCAN single point, 6 runs: from 11 s (14 atoms, 48 k-points) to 36 s (28 atoms, 8 k-points, cell with vacuum) on 4 vCPUs (AMD EPYC), summing to 2.3 min.", "r²SCAN single point with band energies, 3 runs (cell with vacuum): from 42 s (42 atoms, 21 k-points, bands at 21 k-points) to 3.1 min (126 atoms, 4 k-points, bands at 14 k-points) on 16 vCPUs (AMD EPYC), summing to 5.6 min.", "r²SCAN single point with band energies, 2 runs (14 atoms, bands at 1 k-point): 10 s (24 k-points) and 13 s (60 k-points) on 4 vCPUs (AMD EPYC).", "HSE06 single point with band energies (14 atoms, 60 k-points, bands at 3 k-points): 35 s on 16 vCPUs (AMD EPYC).", "HSE06 single point, 3 runs (cell with vacuum): from 49 s (42 atoms, 3 k-points) to 3.9 min (84 atoms, 2 k-points) on 16 vCPUs (AMD EPYC), summing to 6.0 min.", "Together these used 11 vCPU-hours.", "These runs were for 4 cuts of its faces together."]}}